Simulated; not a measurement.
{"formula": "CsNaBr2", "space_group": "P4/nmm", "property": "orbital make-up of the electronic states", "method": {"name": "r²SCAN+rVV10, with Löwdin's projections of the states", "program": "our DFT code", "known_error": "In our tests on 61 crystals, our DFT code and VASP agreed within 0.05 eV on a centre and 1 point on a share nine times in ten, but another choice of orbitals often changes a share by 10 to 60% of itself, and typically moves a centre by 0.1 eV, or by 0.3 for an early metal's d and 0.7 for a metal's p."}, "notes": ["Our DFT code projects the states on free atoms' orbitals, made orthogonal by Löwdin's method, and our own script averages over energy, so counts and shares are approximate.", "A shell's centre is the mean energy of the middle 80% of its filled states, over all its element's atoms, and its marks are the means around their 10% and 90% points. Its count includes its share of the bonds, so a formally empty shell has one too.", "Energies are from the valence-band top, and states are counted down to −17 eV. A shell may have gaps between its marks, so its centre is a mean and needn't be a level. Weight in a distant band can pull a mark far out, and the centre too.", "The shares of the highest filled and the lowest empty state are means over any states that are degenerate with them. Those within 0.3 eV can differ, since a flatter band nearby can outweigh that state.", "The empty d shell of Cs isn't projected on, so the other atoms' shares take in part of that weight.", "These states are calculated without spin–orbit coupling, which would split Br 4p and Cs 5p.", "The remaining notes are on the crystal's structure and ground state.", "The gap of a halide in r²SCAN+rVV10 is typically 25 to 35% too narrow, by our tests."], "caution": "Some of these results are doubtful; see the notes after them.", "structure": {"origin_choice": 2, "cell": {"a": 5.36, "c": 10.301}, "sites": [["Cs", "2c", 0.25, 0.25, 0.3033], ["Na", "2c", 0.25, 0.25, 0.9112], ["Br", "2a", 0.75, 0.25, 0], ["Br", "2c", 0.25, 0.25, 0.6454]], "relaxed_in": "r²SCAN+rVV10", "starting_structure": "a calculated one from the Alexandria database"}, "values": {"filled_shells": {"Cs 5p": {"electrons_per_atom": 6.0, "centre_eV": -6.58, "lower_mark_eV": -6.6, "upper_mark_eV": -6.5}, "Br 4p": {"electrons_per_atom": 5.8, "centre_eV": -0.67, "lower_mark_eV": -1.7, "upper_mark_eV": -0.2}}, "shares_within_0.3_eV_of_the_valence_band_top_percent": {"Br 4p": 98, "the rest": 2}, "shares_within_0.3_eV_of_the_conduction_band_bottom_percent": {"Br 4p": 2, "the rest": 98}, "shares_of_the_highest_filled_state_percent": {"Br 4p": 100}, "shares_of_the_lowest_empty_state_percent": {"the rest": 100}}, "ground_state": {"method": "r²SCAN+rVV10", "program": "our DFT code", "energy_above_hull_meV_per_atom": 55, "magnetic_order": "none"}, "notes_on_the_results": {"notes": ["The highest energy at which Cs 5p holds most of the states is −6.50 eV, and the next band begins 4.20 eV above that.", "The rest of the states lies in shells that aren't named, such as most elements' outer s, or in no orbital, as between the atoms. At the conduction-band bottom it is so large that the named shells are a poor description. Most metals' empty p shells aren't projected on, so their neighbours' counts and shares take in part of that weight."]}, "run_times": {"this_property": ["Our DFT code, r²SCAN+rVV10 single point with density of states (8 atoms, 75 k-points, 726-point k-mesh for the density of states): 19 s on 16 vCPUs (Intel Xeon)."]}}